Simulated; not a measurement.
{"property": "core-level binding energies and their shifts (XPS)", "surface": "amorphous SiO₂ with 4.1 OH per nm²", "species": "AlHMe2 (hydridodimethylaluminium), after a reaction on the surface. It is split into C2H6Al (bonded to the surface's O) and H (bonded to the surface's Si). Within the adsorbate 1 Al–H bond opened. Within the slab 1 Si–O bond opened.", "structure_from": "r²SCAN+rVV10 in our DFT code relaxed it, after a search with a learned potential. That search was for the whole adsorbate and met this product on the way, so other products may lie lower, and the barrier to it wasn't calculated. In that functional it lies at -2.16 eV from the clean slab and the free adsorbate.", "series": ["Core levels of the products of the adsorption of compounds of Al on amorphous SiO₂ with 4.1 OH per nm², changing the ligands", "Core levels of the products of the adsorption of AlHMe2 on hydroxylated amorphous oxides, changing the oxide", "Core levels of the products of the adsorption of AlHMe2 on hydroxylated SiO₂, changing its form and face", "Core levels of the products of the adsorption of AlHMe2 on the metals, nitrides and oxides that meet in selective deposition, changing the surface"], "slab": "The slab was cut from a glass that the learned potential PET-MAD-S 1.6 quenched from the melt, and that r²SCAN+rVV10 relaxed to zero stress. Its lower part is held, and the cut bonds there are capped with H or OH. That potential chose which silanols to condense, and annealed the top, and r²SCAN+rVV10 then chose among several forms. Here its cell has 60 O, 29 Si, 19 H, Al and 2 C in all, on 1.45 nm², which makes 0.69 of the added species per nm². This is one patch of 1.5 nm² of one glass, whose sites differ from each other and from other patches'. It has strained small rings, and hollows about 5 Å deep. The clean face is metastable, as a rearranged form of a slab of 101 atoms lies about 1.6 eV lower in r²SCAN+rVV10.", "definition": "A binding energy is the energy that takes one electron out of that atom's core shell, with the other electrons relaxed and the nuclei held, as in the main line of an X-ray photoelectron spectrum (XPS). It counts from the clean face's vacuum level, with the substrate's own lines held where they are on the clean face, as spectra are aligned in practice. A measured spectrum counts from the sample's Fermi level, and so lies several eV lower, so it's the distances between the lines here, the substrate's included, that compare with one. A shift is this line less the other, so that a positive one is a higher binding energy. Its initial-state part is the change in the depth of the shell's Kohn–Sham level without a hole, and its final-state part is the rest, which is negative where the hole is better screened. Satellites, multiplets and vibrations are left out.", "method": "Plane-wave PAW DFT in VASP 6.6.1, in r²SCAN, HSE06 and PBEsol, all on that one structure, with a cutoff of 450 eV, real-space projectors, Gaussian smearing of 0.05 eV, the Γ point, and the Coulomb kernel cut off across the vacuum. The PAW files are O, Si_GW, H, Al_GW and C. Each energy is the difference of two self-consistent total energies, with and without the hole (ΔSCF). The hole is spherical and has no spin, and the rest of the core is frozen. The runs have no spin. The electron leaves the slab. Our own classical correction turns the thin slab, with a hole in every cell, into a thick solid with one hole. It treats the hole as a charge in a layered dielectric (after Komsa and Pasquarello, Phys. Rev. Lett. 110, 095505, 2013), whose permittivity is the slab's own answer to a field in r²SCAN. With a hole the bands' fillings are held, with few or no empty bands, so VASP's warnings of too few bands and of their order are expected. The energy is minimised until a step gains under 3 meV, or for at most 16 steps (twice, if those still gain over 30), in PBEsol from the ground state's orbitals, and then in each other functional from the last one's. That aims at the state which grows out of the ground state, though where the hole pulls an empty level down, electrons can drift into it. Charges are Bader's, from critic2, and count the hole's own. They're only a rough guide to a shift, since a hole makes its atom's basin swell, and the border between two atoms of one element moves easily. So a species' gain of Bader electrons overstates what the hole draws from the slab, most of all where its atom is bonded to the surface. A bond here is a distance within about 0.4 Å of the sum of two covalent radii. For H that is 0.3 Å, so a line's fragment may be named without an H that bridges to the surface.", "scale": "The calculation gives only differences, so each functional is made to match one measured line of each element, which no shift depends on: Al 2p3/2 at 72.7 eV from the Fermi level in aluminium (as given by Preobrajenski et al., 2021), with HSE06 made to match r²SCAN on AlCl3 gas instead; C 1s at 290.84 eV in CH4 gas (as given by Wang and Chong, 2025); O 1s at 539.9 eV in H2O gas (as given by Ozaki et al., 2016); Si 2p3/2 at 107.1 eV in SiH4 gas (our estimate from the 107.3 eV that Ozaki et al., 2016 give for Si 2p, which we take for the doublet's centre). ", "known_errors": "Our lab check was on OH, water and small molecules on oxides, half of them on TiO₂. r²SCAN missed 14 measured shifts between two lines of one element in one sample by 0.30 eV on average, or 11% of their mean size (HSE06 by 0.31 eV and PBEsol by 0.29 eV), and by 1.1 at most, and had the right sign in 14 of the 14 of 0.2 eV or more. It missed 4 distances between lines of unlike elements by 0.34 eV on average, or 0.16% (HSE06 by 0.26 eV and PBEsol by 0.53 eV), and by 0.5 at most. That met our own marks. It had no case like this one, with such a species on this sort of substrate, so these values' errors may be larger. The scale of Al is set in a metallic crystal, and carries over to other materials less well. On such scales r²SCAN's binding energies of gases were off from measurements by -0.1 to +0.1 eV for Sn, -1.2 to -0.3 eV for Ti, -1.1 to -0.3 eV for Cr, +0.3 to +0.4 eV for Fe and +0.2 to +0.9 eV for Co (at most 0.3%), and no other element was tested. A distance between such a line and another element's has that error too, and shifts between like compounds should be surer. On the molecules by which we chose the PAW files, r²SCAN's shifts differed on average from those of all-electron PySCF, whose whole core relaxes, by 0.15 eV for Al (6%; 6 molecules; 0.09 eV in the final-state part alone), 0.05 eV for C (1%; 10 molecules; 0.03 eV in the final-state part alone), 0.03 eV for O (2%; 8 molecules; 0.05 eV in the final-state part alone) and 0.18 eV for Si (7%; 6 molecules; 0.11 eV in the final-state part alone). In tests on a few insulators and semiconductors, a line moved by 0.03 eV on average and 0.16 at most with the holes twice as far apart, at the same coverage (21 holes, in PBEsol); by 0.03 eV on average and 0.10 at most with a thicker slab (9 holes, in PBEsol); by 0.01 eV on average and 0.08 at most with a finer k-mesh (15 holes, in PBEsol); by 0.03 eV on average and 0.13 at most with a cutoff of 600 eV and exact projectors (9 holes, in r²SCAN). Between our thin slabs of one compound, the distance of the substrate's own lines from each other varies by up to about 0.4 eV (0.7 in SrTiO₃). No shift of a surface species from a free molecule was checked against measurements, and such a one also has the error of the face's vacuum level. The lines are for this coverage, and include the field of the species in the other cells. In three PBEsol tests outside metals, a quarter of the coverage moved a line by 0.14 to 0.37 eV, or 14 to 27% of the species' change to the vacuum level. A line also depends on its structure: bonds 0.02 Å shorter moved one molecule's Hf 4f by 0.22 eV.", "substrate": {"about": "Its own lines are of a hole on one atom near the clean slab's middle, which is only 5 Å under its outermost atoms, moved by their initial-state shifts to the mean of that element's atoms there.", "binding_energy_eV": {"Si 2p3/2": {"r²SCAN": 108.86, "HSE06": 108.91, "PBEsol": 108.59}, "O 1s": {"r²SCAN": 538.2, "HSE06": 538.17, "PBEsol": 538.16}}, "standard_deviation_of_those_atoms'_levels_in_r²SCAN_eV": {"Si": 0.18, "O": 0.16}, "electronic_permittivity_in_the_slab's_middle_in_r²SCAN": 2.3, "change_of_the_vacuum_level_from_the_clean_face's_in_r²SCAN_eV": -0.12}, "lines": [{"line": "Al 2p3/2", "atom": "Al1", "which_is": "Al in C2H6Al, bonded to 2 C, and to 2 O of the surface", "atoms_like_it_with_itself": 1, "bond_lengths_ang": {"C": [1.95, 1.96], "surface O": [1.77, 2.09]}, "height_over_the_clean_face's_outermost_heavy_atom_ang": -0.5, "binding_energy_eV": {"r²SCAN": 79.15, "HSE06": 79.13, "PBEsol": 79.01}, "shifts": [{"from": "free AlHMe2's Al bonded to H and 2 C", "eV": {"r²SCAN": -0.65, "HSE06": -0.63, "PBEsol": -0.77}, "initial-state_part_in_r²SCAN_eV": 0.29, "final-state_part_in_r²SCAN_eV": -0.94}], "in_r²SCAN": {"bader_charge_without_and_with_the_hole_e": [2.35, 2.52], "species'_gain_of_bader_electrons_with_the_hole": 0.24, "correction_for_the_hole's_images_already_included_eV": 2.3}}, {"line": "C 1s", "atom": "C2", "which_is": "C in C2H6Al, bonded to 3 H and Al", "atoms_like_it_with_itself": 2, "bond_lengths_ang": {"H": [1.09, 1.09, 1.1], "Al": [1.95]}, "height_over_the_clean_face's_outermost_heavy_atom_ang": 0.8, "binding_energy_eV": {"r²SCAN": 288.79, "HSE06": 288.84, "PBEsol": 288.86}, "shifts": [{"from": "free AlHMe2's C bonded to 3 H and Al", "eV": {"r²SCAN": -0.87, "HSE06": -0.83, "PBEsol": -0.89}, "initial-state_part_in_r²SCAN_eV": -0.09, "final-state_part_in_r²SCAN_eV": -0.78}], "in_r²SCAN": {"bader_charge_without_and_with_the_hole_e": [-0.63, -1.37], "species'_gain_of_bader_electrons_with_the_hole": 0.1, "range_of_the_like_atoms'_initial-state_shifts_from_this_one_eV": [0.0, 0.13], "correction_for_the_hole's_images_already_included_eV": 2.41}}, {"line": "O 1s", "atom": "O3", "which_is": "surface O bonded to Si, and to Al of the species", "atoms_like_it_with_itself": 1, "bond_lengths_ang": {"Si": [1.6], "species Al": [1.77]}, "height_over_the_clean_face's_outermost_heavy_atom_ang": -2.2, "binding_energy_eV": {"r²SCAN": 536.81, "HSE06": 536.78, "PBEsol": 536.81}, "shifts": [{"from": "the substrate's own line", "eV": {"r²SCAN": -1.39, "HSE06": -1.39, "PBEsol": -1.35}, "initial-state_part_in_r²SCAN_eV": -1.1, "final-state_part_in_r²SCAN_eV": -0.29}], "in_r²SCAN": {"bader_charge_without_and_with_the_hole_e": [-1.63, -0.91], "correction_for_the_hole's_images_already_included_eV": 2.17}}, {"line": "Si 2p3/2", "atom": "Si4", "which_is": "surface Si bonded to H and 3 O", "atoms_like_it_with_itself": 1, "bond_lengths_ang": {"H": [1.47], "O": [1.6, 1.61, 1.65]}, "height_over_the_clean_face's_outermost_heavy_atom_ang": -1.2, "binding_energy_eV": {"r²SCAN": 108.47, "HSE06": 108.52, "PBEsol": 108.26}, "shifts": [{"from": "the substrate's own line", "eV": {"r²SCAN": -0.39, "HSE06": -0.39, "PBEsol": -0.33}, "initial-state_part_in_r²SCAN_eV": -0.52, "final-state_part_in_r²SCAN_eV": 0.13}], "in_r²SCAN": {"bader_charge_without_and_with_the_hole_e": [3.1, 3.04], "correction_for_the_hole's_images_already_included_eV": 2.21}}, {"line": "O 1s", "atom": "O5", "which_is": "surface O bonded to 2 Si, and to Al of the species", "atoms_like_it_with_itself": 1, "bond_lengths_ang": {"Si": [1.68, 1.7], "species Al": [2.09]}, "height_over_the_clean_face's_outermost_heavy_atom_ang": -1.0, "binding_energy_eV": {"r²SCAN": 539.2, "HSE06": 539.19, "PBEsol": 539.12}, "shifts": [{"from": "the substrate's own line", "eV": {"r²SCAN": 1.0, "HSE06": 1.02, "PBEsol": 0.96}, "initial-state_part_in_r²SCAN_eV": 1.12, "final-state_part_in_r²SCAN_eV": -0.12}], "in_r²SCAN": {"bader_charge_without_and_with_the_hole_e": [-1.66, -0.95], "correction_for_the_hole's_images_already_included_eV": 2.22}}], "agreement_of_the_functionals": {"shifts_whose_sign_they_agree_on": 5, "shifts_whose_sign_they_disagree_on": 0, "their_mean_span": "0.07 eV, or 8% of the shifts' mean size"}, "clean_face's_top_atoms'_binding_energies_in_r²SCAN_eV": ["O bonded to H and Si, 0.0 Å deep: 537.80", "O bonded to H and Si, 0.4 Å deep: 538.92", "Si bonded to 4 O, 1.7 Å deep: 108.88", "O bonded to 2 Si, 2.8 Å deep: 538.15"], "structure": {"about": "In Å, with z along the outward normal. The atoms with lines are numbered, and the rest of the species and the slab's nearest atoms follow.", "cell_ang": [[12.048, 0.0, 0.0], [-0.184, 12.041, 0.0], [0.0, 0.0, 22.0]], "atoms": ["Al1 0.00 0.00 0.00", "C2 -1.36 -0.54 1.28", "O3 -0.40 0.36 -1.69", "Si4 -1.27 3.98 -0.69", "O5 0.99 -1.76 -0.52", "H -1.54 0.28 1.99", "H -0.99 -1.38 1.88", "H -2.33 -0.84 0.88", "C 1.37 1.22 0.69", "H 2.16 0.74 1.28", "H 1.87 1.82 -0.08", "H 0.87 1.92 1.37", "H -1.11 2.65 -0.08", "Si 0.52 0.39 -2.99", "O -2.77 4.52 -0.51", "O -0.86 3.90 -2.25", "O -0.28 5.06 0.09", "Si 2.33 -1.45 -1.50", "Si 0.12 -3.17 -0.89", "H 0.53 4.69 0.44", "H -3.99 -1.34 -0.63", "O -3.98 -2.29 -0.41", "O 1.73 -0.73 -2.82", "O -1.41 -2.71 -0.94", "O 2.96 -2.91 -1.82", "H -2.99 0.64 -1.28", "O 0.44 -4.23 0.27", "O -0.31 0.00 -4.33", "O 0.60 -3.68 -2.37", "O 3.37 -0.43 -0.82", "O -3.85 0.56 -0.84", "O 1.23 1.82 -3.26", "O 3.71 1.75 -2.44", "O -2.77 0.65 -3.64", "Si -0.97 4.48 -3.74", "Si -4.35 4.56 -0.89"]}, "run_times": ["the ground state of a slab in VASP, in PBEsol and then r²SCAN and then HSE06, with its answer to a field (111 atoms): 634 s on 16 vCPUs (AMD EPYC).", "a core hole of a slab in VASP, in PBEsol and then r²SCAN and then HSE06, 5 runs (111 atoms): 402 to 537 s each on 16 vCPUs (AMD EPYC, Intel Xeon)."]}